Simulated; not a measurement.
{"formula": "C8H8Cl4N4Zn", "space_group": "Cmcm", "property": "relaxed structure and formation energy", "method": {"name": "r²SCAN+rVV10", "program": "dft", "known_error": "On molecular and organic crystals with hydrogen in our tests, none with a Hubbard U, it put 14 formation energies 0.1 eV per atom below their measured enthalpies, and made volumes 5% too small, on average. Its competing phases and elements may have used any of our builds. Put on one zero, their energies agreed within 0.13 meV per atom in nine of ten, but about one magnetic run in fifty ended in another state."}, "notes": ["The hull is built from a list of measured and predicted phases of these elements, in the same method. Most of those were relaxed by a learned potential and then loosely by DFT, which in a few left the potential's cell as it was.", "The formation energy leaves out zero-point energy, which matters with so much hydrogen, and in our tests those of compounds rich in N–H bonds lay 0.06 to 0.19 eV per atom below their measured enthalpies.", "The cohesive energy is relative to free atoms, and not to free molecules.", "An organic compound can lie far above the hull and still keep, since its bonds change only over high barriers.", "The groups are judged by their atoms' distances, and leave out bonds to metals.", "A label such as C1 counts that element's sites, in the structure's order.", "The formation energy is relative to hcp Zn, graphite, N₂ molecules, H₂ molecules and Cl₂ molecules.", "Our list of phases has no other structure of this formula, so none was compared.", "In a crystal of molecules, the gap in r²SCAN+rVV10 was typically 35 to 45% narrower than by G₀W₀ in our tests."], "structure": {"cell": {"a": 8.635, "b": 9.153, "c": 14.969}, "sites": [["Zn", "4c", 0, 0.2007, 0.25], ["C", "8e", 0.1703, 0, 0], ["C", "8f", 0, 0.2823, 0.6314], ["C", "16h", 0.082, 0.099, 0.5477], ["N", "16h", 0.1257, 0.2155, 0.6007], ["H", "8e", 0.2955, 0, 0], ["H", "8f", 0, 0.3785, 0.6728], ["H", "16h", 0.2365, 0.2404, 0.619], ["Cl", "8f", 0, 0.3358, 0.1211], ["Cl", "8g", 0.2153, 0.0628, 0.25]], "relaxed_in": "r²SCAN+rVV10", "before_relaxation": {"source": "a measured one from the Crystallography Open Database", "space_group": "Cmcm", "cell": {"a": 8.719, "b": 9.276, "c": 15.226}, "sites": [["Zn", "4c", 0, 0.2073, 0.25], ["C", "8e", 0.1678, 0, 0], ["C", "8f", 0, 0.276, 0.6304], ["C", "16h", 0.0808, 0.0969, 0.5471], ["N", "16h", 0.1246, 0.2115, 0.6005], ["H", "8e", 0.2759, 0, 0], ["H", "8f", 0, 0.3571, 0.6586], ["H", "16h", 0.2243, 0.2335, 0.6184], ["Cl", "8f", 0, 0.3387, 0.122], ["Cl", "8g", 0.2145, 0.0721, 0.25]]}}, "values": {"formation_energy_eV_per_atom": -0.395, "energy_above_hull_meV_per_atom": 122, "cohesive_energy_eV_per_atom": 4.65, "band_gap_eV": 3.26, "gap_is_direct": false, "least_direct_gap_eV": 3.32, "density_g_per_cm3": 2.06, "volume_Å3_per_atom": 11.83, "magnetic_order": "none", "covalent_groups_of_non_metals_per_formula_unit": {"C8H8N4": 1}, "dimensions_of_bonding": 0, "is_polar": false, "nearest_neighbours_Å": {"N–H": 1.02, "C–H": 1.08, "C–N": 1.33, "Zn–Cl": 2.25}, "neighbours": {"Zn": "4 Cl (2 at 2.25 and 2 at 2.29 Å) [ZnCl₄ tetrahedron, angles 108 to 115°]", "C1": "1 H at 1.08 Å and 2 C at 1.38 Å (C–C–C 113°)", "C2": "1 H at 1.08 Å and 2 N at 1.33 Å (N–C–N 110°)", "C3": "1 N at 1.38 Å and 2 C at 1.38 and 1.42 Å", "N": "1 H at 1.02 Å and 2 C at 1.33 and 1.38 Å (C–N–C 109°)", "H1 and H2": "1 C at 1.08 Å", "H3": "1 N at 1.02 Å, facing 1 Cl at 2.38 Å (N–H···Cl 146°)", "Cl1 and Cl2": "1 Zn at 2.25 to 2.29 Å"}, "lowest_mixture_of_other_formulas": [{"formula": "(NH4)3ZnCl5", "space_group": "Pnma", "share_of_atoms": 0.56, "formation_energy_eV_per_atom": -0.814, "structure_is_from": "the Materials Project"}, {"formula": "C", "share_of_atoms": 0.32}, {"formula": "N2", "space_group": "P4_2/mnm", "share_of_atoms": 0.08, "formation_energy_eV_per_atom": -0.047, "structure_is_from": "the Materials Project"}, {"formula": "ZnCl2", "space_group": "P4_2/nmc", "share_of_atoms": 0.04, "formation_energy_eV_per_atom": -1.424, "structure_is_from": "the Materials Project"}], "energy_above_that_mixture_meV_per_atom": 122}, "measured": ["Measured at an unlisted temperature: a = 8.719 Å, b = 9.276 Å and c = 15.226 Å (Acta Crystallographica E, 2002; COD 2201681). The relaxed volume is 3.9% smaller. In the measured cell, the relaxed fractional coordinates put every atom but H within 0.09 Å of its measured place, and every H within 0.30 Å. A measured place of H is often rough, above all where it was found with X-rays, which hardly see H and put it too near the atom that it is bonded to."], "notes_on_the_results": {"notes": ["DFT reaches this structure both by itself and after a learned potential has taken the relaxation's first steps. No distortion of lower symmetry was looked for, except any that an order of spins or orbitals brings, so the crystal may be unstable against one.", "The strongest bonds, judged by their lengths, form separate C₈H₈N₄ and ZnCl₄ groups, and the shortest contact between those is H–H at 2.31 Å. That joins two of one kind of part, and not parts of different kinds. Between atoms other than H it is N–Cl at 3.28 Å.", "No moments survive from a start with parallel spins.", "The band gap is indirect, from Γ to the zone-boundary point k = (0.5, 0.5, 0). The least direct gap lies at Γ. Here k is in the reciprocal axes of the conventional cell."]}, "run_times": {"relaxation_and_ground_state": ["The learned potential PET-MAD, first guess at the structure, which DFT may not use (50 atoms): 12 s on 4 vCPUs (Intel Xeon).", "r²SCAN+rVV10 single point, 2 runs (50 atoms, 16 k-points, spin-polarised): 14 to 18 s each on 16 vCPUs (Intel Xeon).", "r²SCAN+rVV10 relaxation, 4 runs (50 atoms): from 8 s (16 k-points, 4 steps) to 39 s (16 k-points, 9 steps) on 16 vCPUs, summing to 88 s.", "r²SCAN+rVV10 single point with band energies, 3 runs (50 atoms, 16 k-points): from 8 s (bands at 7 k-points) to 21 s (bands at 42 k-points) on 16 vCPUs (Intel Xeon), summing to 47 s.", "Together these used 45 vCPU-minutes."]}}